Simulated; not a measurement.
{"formula": "In3AlP4", "space_group": "P-43m", "property": "lattice thermal conductivity", "of": {"temperature_K": 600}, "method": {"name": "the phonons' Boltzmann equation with three-phonon, four-phonon and isotope scattering, and wave-like tunnelling between branches, on forces from r²SCAN", "program": "The DFT code, phono3py 4.13 and FourPhonon 1.3, with our own scripts for the force constants", "known_error": "In our test of r²SCAN near 300 K on 44 crystals that are bonded in three dimensions, it lay typically 13% above single crystals' measured values and 50% above polycrystals', and one in ten was off by a factor of 2."}, "notes": ["In and Al are ordered here on sites with like surroundings, over which a real sample may mix them at random. The conductivity is the ordered model's. Scattering by disorder is left out, so the disordered alloy's may be several times lower, above all where it mixes unlike masses.", "The conductivity is a mean over directions, for the perfect lattice as it is at 0 K, whether or not that survives to this temperature.", "The force constants were fitted to the forces in 78 randomly displaced supercells, with Born charges found by perturbation theory with r²SCAN.", "The strongest bonds set the cubic forces' share, which says little of a loosely held atom.", "The carriers' medians are weighted by the heat that each mode carries, and that of the free path needn't be the product of the other two. These medians follow whichever modes still carry the heat, so more scattering can raise them.", "Branches are counted from the lowest at each wavevector.", "The phonons' mesh has 1,331 wavevectors, and a listed mode's share of the heat is that of all its equivalent wavevectors together. The modes nearest Γ also stand for the longer waves that the mesh misses, so their shares, and those of the lowest frequencies, depend on the mesh. The four-phonon rates are sampled at random, so the lifetime and share of a mode that is scattered mostly that way can be far off.", "Tunnelling between branches is in the conductivity, and is left out of the shares of the heat and of the medians. Tunnelling isn't calculated again for any figure in grains, with one isotope or without four-phonon scattering.", "The grains' walls are taken to scatter every phonon.", "Wavevectors q are in the reciprocal axes of the conventional cell.", "The remaining notes are on the crystal's structure and ground state.", "The gap in r²SCAN is typically 20 to 30% too narrow, by our tests."], "structure": {"cell": {"a": 5.793}, "sites": [["In", "3c", 0, 0.5, 0.5], ["Al", "1a", 0, 0, 0], ["P", "4e", 0.2386, 0.2386, 0.2386]], "relaxed_in": "r²SCAN", "starting_structure": "a calculated one from the Alexandria database"}, "values": {"conductivity_W_per_m_K": 15, "isotopically_pure_conductivity_W_per_m_K": 15, "conductivity_in_100_nm_grains_W_per_m_K": 5.6, "lattice_thermal_diffusivity_mm2_per_s": 9.1, "isochoric_heat_capacity_MJ_per_m3_K": 1.65, "heat_carriers": {"median_free_path_nm": 170, "median_speed_km_per_s": 2.5, "median_lifetime_ps": 71, "percent_of_heat_capacity_that_carries_half_the_heat": 0.85}, "frequency_below_which_heat_is_carried_cm-1": {"50%": 49, "90%": 76}, "percent_of_heat_by_frequency_cm-1": {"0 to 20": 15, "20 to 30": 8, "30 to 40": 9, "40 to 50": 20, "50 to 60": 24, "60 to 70": 11, "70 to 80": 6, "80 to 90": 2, "90 to 100": 1, "over 100": 5}, "percent_of_heat_by_branch": {"1": 31, "2": 30, "3": 27, "4": 3, "5": 2, "6": 2, "7 to 24": 6}, "modes_that_carry_the_most_heat": [{"branch": 3, "at": "q = (1/11, 1/11, 0)", "equivalent_wavevectors": 12, "frequency_cm-1": 40, "speed_km_per_s": 5.1, "lifetime_ps": 160, "percent_of_heat": 8.7}, {"branch": 2, "at": "q = (1/11, 0, 0)", "equivalent_wavevectors": 6, "frequency_cm-1": 17, "speed_km_per_s": 3.2, "lifetime_ps": 460, "percent_of_heat": 5.6}, {"branch": 1, "at": "q = (1/11, 0, 0)", "equivalent_wavevectors": 6, "frequency_cm-1": 17, "speed_km_per_s": 3.2, "lifetime_ps": 460, "percent_of_heat": 5.6}, {"branch": 3, "at": "q = (1/11, 0, 0)", "equivalent_wavevectors": 6, "frequency_cm-1": 26, "speed_km_per_s": 4.9, "lifetime_ps": 130, "percent_of_heat": 3.7}, {"branch": 3, "at": "q = (2/11, 1/11, 0)", "equivalent_wavevectors": 24, "frequency_cm-1": 60, "speed_km_per_s": 4.5, "lifetime_ps": 58, "percent_of_heat": 3.7}, {"branch": 1, "at": "q = (1/11, 1/11, 0)", "equivalent_wavevectors": 12, "frequency_cm-1": 17, "speed_km_per_s": 2.3, "lifetime_ps": 330, "percent_of_heat": 3.5}, {"branch": 2, "at": "q = (3/11, 2/11, 1/11)", "equivalent_wavevectors": 48, "frequency_cm-1": 53, "speed_km_per_s": 2.5, "lifetime_ps": 84, "percent_of_heat": 3.1}, {"branch": 3, "at": "q = (1/11, 1/11, 1/11)", "equivalent_wavevectors": 8, "frequency_cm-1": 52, "speed_km_per_s": 5.2, "lifetime_ps": 92, "percent_of_heat": 3.0}], "heat_capacity_weighted_anharmonic_linewidth_percent_of_frequency": 1.3, "cubic_forces_at_classical_thermal_displacements_percent_of_harmonic": 23, "four_phonon_percent_of_heat_carrying_phonons_scattering": 28, "tunnelling_percent_of_conductivity": 1}, "ground_state": {"method": "r²SCAN", "program": "dft", "energy_above_hull_meV_per_atom": 9, "magnetic_order": "none"}, "notes_on_the_results": {"notes": ["The conductivity would be 46% higher without four-phonon scattering, and 1% lower in the relaxation-time approximation.", "Our own correction for the longest sound waves, which phono3py's mesh samples poorly, gives 13% of the conductivity.", "A separate calculation of its harmonic spectrum, by frozen waves, found no imaginary mode at its own wavevectors."]}, "run_times": {"this_property": ["Drawing of randomly displaced supercells: 1 s on 4 vCPUs (AMD EPYC).", "r²SCAN single point, 36 runs: from 5 s (32 atoms, 12 k-points) to 13 s (40 atoms, 16 k-points) on 16 vCPUs (AMD EPYC), summing to 4.7 min.", "r²SCAN single point, 46 runs: from 10 s (24 atoms, 2×2×2 k-mesh) to 24 s (40 atoms, 6 k-points) on 4 vCPUs, summing to 11 min.", "r²SCAN DFPT permittivity and Born charges with their ground state (8 atoms, 5×5×5 k-mesh, 5×5×5 k-mesh for the density and further k-points of its own for the field's response): 28 s on 4 vCPUs (AMD EPYC).", "phono3py and FourPhonon, phonon Boltzmann transport with three-phonon scattering and randomly sampled four-phonon processes, after a fit of force constants to given forces (8 atoms, 1,331 three-phonon q-points): 59 s on 16 vCPUs (AMD EPYC).", "Together these used 2.3 vCPU-hours."]}}